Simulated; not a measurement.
{"formula": "Fe3Pd4", "space_group": "C2/m", "property": "surface energy and work function", "of": {"face": "(1 0 0)", "termination": "Fe, with Pd at 0.69 Å beneath it as cut"}, "method": {"name": "r²SCAN on a slab", "program": "dft", "known_error": "In our r²SCAN tests on four faces of Fe and Ni, work functions were 0.25 to 1.0 eV too low, and Fe's mean surface energy matched measurement; other magnets' are untested."}, "notes": ["The slab was started in the crystal's magnetic order, and no other was tried at the face.", "The surface stress is rough: in our test on one face of a metal, it went from 0.8 to 1.9 N/m with the mesh and the thickness.", "The moments are sizes, for each element's outermost atoms, however deep those lie. Each is within a sphere whose radius is about 0.4 of its atom's shortest bond, so a change in that bond at the face changes the value by that alone.", "The cut breaks 26.7 Fe–Pd (2.70 to 2.75 Å), 17.8 Fe–Fe (2.60 Å) and 17.8 Pd–Pd (2.73 to 2.77 Å) bonds per nm², for the two new faces together.", "The slab is bare and stoichiometric. A learned potential (PET-OMat) chose its cut and starting positions, from which r²SCAN relaxed it. A reconstruction may have been missed, and no other thickness was tried.", "The remaining notes are on the crystal's structure and ground state.", "r²SCAN puts the magnetic metals Cr, Fe and Co too low in energy beside many of their compounds, so one that has been made can seem unstable, most of all where that element is among its competing phases.", "r²SCAN can give a metal moments that are too large, or that the real one lacks, and can choose the wrong order."], "values": {"surface_energy_J_per_m2": 1.96, "work_function_eV": 4.26, "tensile_surface_stress_averaged_over_directions_N_per_m": 0.9, "outer_atoms_move_out_from_slab_middle_A": {"Fe": -0.35}, "moment_within_spheres_of_topmost_atoms_μB": {"Fe": 3.35, "Pd": 0.31}, "their_moment_within_spheres_in_the_crystal_μB": {"Fe": 3.23, "Pd": 0.26}}, "structure": {"cell": {"a": 8.71, "b": 3.814, "c": 5.893, "beta": 94.54}, "sites": [["Fe", "2a", 0, 0, 0], ["Fe", "4i", 0.2748, 0, 0.857], ["Pd", "4i", 0.1456, 0, 0.4151], ["Pd", "4i", 0.4346, 0, 0.2645]], "relaxed_in": "r²SCAN", "starting_structure": "a calculated one from the Alexandria database", "slab": {"atoms": 21, "thickness_A": 13.0, "surface_cell": {"a": 3.81, "b": 5.89, "gamma": 90.0}}}, "ground_state": {"method": "r²SCAN", "program": "dft", "energy_above_hull_meV_per_atom": 34, "magnetic_order": "ferromagnetic"}, "run_times": {"this_property": ["The learned potential PET-OMat, first guess at the structure, which DFT may not use (7 atoms): 12 s on 4 vCPUs (AMD EPYC).", "The learned potential PET-OMat, screening and relaxations of candidate slabs, 3 runs (at most 96 atoms): from 43 s (1 face) to 2.7 min (17 faces) on 16 vCPUs (AMD EPYC), summing to 4.1 min.", "r²SCAN relaxation in a fixed cell (35 atoms, 36 k-points, spin-polarised, cell with vacuum, 6 steps): 8 s on one H100 GPU.", "r²SCAN single point (35 atoms, 64 k-points, spin-polarised, cell with vacuum): 7 s on one H100 GPU.", "r²SCAN single point (7 atoms, 1,920 k-points, spin-polarised): 2.5 min on 4 vCPUs (Intel Xeon 6975P-C).", "r²SCAN relaxation in a fixed cell, 2 runs (spin-polarised, cell with vacuum): 42 s (21 atoms, 70 k-points, 5 steps) and 67 s (14 atoms, 100 k-points, 7 steps) on 16 vCPUs.", "r²SCAN single point, 4 runs (spin-polarised): from 39 s (14 atoms, 225 k-points, cell with vacuum) to 63 s (21 atoms, 150 k-points, cell with vacuum) on 16 vCPUs (AMD EPYC), summing to 3.2 min.", "Together these used 2.6 vCPU-hours and 15 s of an H100.", "These runs were for 3 cuts of its faces together."]}}